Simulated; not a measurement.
{"material": "amorphous Hf₀.₈Mg₀.₂O₁.₈ on GaN", "family": "amorphous insulators on GaN and silicon carbide", "design": {"channel": "GaN", "host": "Hf", "guest": "Mg", "share": 0.2, "nitrogen": 0}, "what": "one cell of amorphous Hf₀.₈Mg₀.₂O₁.₈", "formula": "Hf28Mg7O63", "method": "Quenched from the melt with the learned potential PET-MAD, which also gave the vibrations, and relaxed with its cell in r²SCAN (our DFT code). The gap with vibrations is from one snapshot, so its difference from the gap at rest is noisy. A gap is at Γ. It passes over one filled level for every 20 anions, and up to as many empty ones that are spread over fewer than ten atoms. The optical permittivity is from r²SCAN in VASP.", "check_against_measurements": {"summary": "Barriers for holes were compared with 18 photoemission values from three groups, mostly of simple oxides on GaN. A change of insulator within one group's values was 0.63 eV off, against 1.03 eV for predicting no change, but among the metal oxides alone it was hardly better than predicting no change. Barriers for electrons failed the same check (1.6 eV off, no better than no change), and oxynitrides, the interface's own dipole and the other properties are unchecked.", "properties": {"barrier for holes": {"bar": "missed, with an error in a change of 0.63 eV, where 0.5 was allowed and predicting no change gives 1.03", "least_change_taken_as_resolved": "0.65 eV"}}, "failed": {"barrier for electrons": "an error in a change of 1.63 eV, against a bar of 0.50 and 1.60 for predicting no change"}}, "caveats": ["The hybrid's gaps of these glasses can miss those of real films by about 2 eV either way. Silica's is 9.9 eV against a measured 8.9 (Afanas'ev and Stesmans, 2000), and MgO's barriers on GaN are 2.3 eV for holes and 0.1 for electrons, against a measured 1.2 and 2.8 (Supardan and colleagues, 2019)."], "caution": "Some of these results are doubtful; see the notes after them.", "quench_ps": 14.1, "partly_crystallised": false, "density_g_cm3": 8.581, "optical_permittivity_zz": 4.121, "gap_ev": {"r2scan": 4.622, "hse06": 5.659, "dielectric_dependent_pbe0": 6.338, "dielectric_dependent_pbe0_with_vibrations": 6.171}, "cations": {"Hf": {"anions_around": 6.607, "median_bond_angstrom": 2.103}, "Mg": {"anions_around": 5.0, "median_bond_angstrom": 2.071}}, "largest_force_left_ev_angstrom": 0.032, "structure_from_learned_potential": {"lattice_angstrom": [[10.679, 0.0, 0.0], [0.0, 10.679, 0.0], [0.0, 0.0, 10.679]], "sites_fractional": [["O", 0.5306, 0.3871, 0.7808], ["O", 0.9316, 0.5655, 0.662], ["O", 0.1151, 0.0603, 0.3288], ["O", 0.3532, 0.969, 0.0303], ["Hf", 0.9044, 0.4272, 0.0012], ["Mg", 0.176, 0.8836, 0.0797], ["O", 0.8839, 0.3564, 0.3711], ["Hf", 0.0608, 0.1525, 0.1766], ["Hf", 0.0335, 0.4125, 0.6895], ["O", 0.4381, 0.8853, 0.7497], ["O", 0.5442, 0.836, 0.9592], ["Hf", 0.8819, 0.914, 0.0262], ["O", 0.3147, 0.2104, 0.6018], ["O", 0.9862, 0.3186, 0.8485], ["O", 0.785, 0.6769, 0.2226], ["Hf", 0.3524, 0.3364, 0.7299], ["O", 0.0391, 0.8081, 0.3901], ["O", 0.4197, 0.1228, 0.8036], ["Hf", 0.4895, 0.4223, 0.4215], ["Mg", 0.1998, 0.1876, 0.4507], ["O", 0.2445, 0.2798, 0.8663], ["O", 0.4308, 0.2642, 0.3351], ["Hf", 0.589, 0.4194, 0.9582], ["O", 0.2602, 0.8311, 0.2306], ["Hf", 0.0605, 0.9224, 0.712], ["Hf", 0.7745, 0.4835, 0.2743], ["Mg", 0.2058, 0.5735, 0.9067], ["O", 0.5138, 0.6723, 0.592], ["Hf", 0.744, 0.1769, 0.1049], ["O", 0.9318, 0.2681, 0.0996], ["O", 0.6964, 0.3327, 0.1991], ["O", 0.2077, 0.4782, 0.7401], ["O", 0.2411, 0.7266, 0.0086], ["Hf", 0.5282, 0.104, 0.4038], ["Hf", 0.5219, 0.949, 0.1294], ["Hf", 0.5426, 0.7478, 0.411], ["Mg", 0.7528, 0.9617, 0.3056], ["O", 0.14, 0.5557, 0.5131], ["Hf", 0.353, 0.0248, 0.6397], ["O", 0.0089, 0.8245, 0.1269], ["O", 0.7491, 0.3085, 0.9331], ["Mg", 0.3395, 0.8265, 0.8926], ["Hf", 0.3021, 0.6347, 0.6082], ["Hf", 0.8719, 0.6911, 0.8029], ["Hf", 0.2118, 0.9064, 0.3909], ["O", 0.3818, 0.5021, 0.2818], ["O", 0.9234, 0.0542, 0.6785], ["O", 0.0884, 0.0393, 0.0256], ["O", 0.979, 0.8494, 0.8675], ["O", 0.6229, 0.3245, 0.5079], ["O", 0.7907, 0.7533, 0.9607], ["O", 0.142, 0.7517, 0.6568], ["O", 0.8362, 0.3242, 0.6576], ["O", 0.7047, 0.8329, 0.4562], ["O", 0.6177, 0.56, 0.3738], ["Hf", 0.0036, 0.6889, 0.5335], ["Hf", 0.9789, 0.6863, 0.2409], ["O", 0.692, 0.1042, 0.7309], ["O", 0.3801, 0.46, 0.5667], ["Hf", 0.304, 0.6484, 0.1767], ["O", 0.1446, 0.5975, 0.2689], ["O", 0.2147, 0.9772, 0.8084], ["O", 0.3446, 0.047, 0.4321], ["O", 0.6785, 0.854, 0.7479], ["O", 0.8302, 0.0739, 0.9454], ["O", 0.5175, 0.9237, 0.3256], ["O", 0.9504, 0.4999, 0.1746], ["O", 0.4982, 0.7254, 0.1999], ["O", 0.7419, 0.0814, 0.4526], ["O", 0.1578, 0.3091, 0.2888], ["O", 0.4715, 0.3262, 0.0561], ["O", 0.5368, 0.5999, 0.9532], ["O", 0.7367, 0.5176, 0.0536], ["O", 0.7071, 0.8854, 0.1355], ["O", 0.8757, 0.0526, 0.188], ["O", 0.8992, 0.8142, 0.6376], ["Hf", 0.7481, 0.9569, 0.6013], ["Hf", 0.0572, 0.4378, 0.3776], ["O", 0.0782, 0.3185, 0.534], ["O", 0.9885, 0.5685, 0.9012], ["O", 0.5366, 0.0171, 0.5747], ["O", 0.2429, 0.1907, 0.1111], ["Hf", 0.6537, 0.6985, 0.0786], ["O", 0.7078, 0.5908, 0.7647], ["Hf", 0.3279, 0.3487, 0.1708], ["Hf", 0.5508, 0.7067, 0.7778], ["Mg", 0.7955, 0.2532, 0.4901], ["Hf", 0.2604, 0.1129, 0.9386], ["O", 0.5925, 0.083, 0.0048], ["O", 0.34, 0.765, 0.4648], ["O", 0.2643, 0.4907, 0.0651], ["O", 0.9162, 0.5863, 0.4005], ["Hf", 0.5702, 0.0045, 0.8352], ["O", 0.1731, 0.9857, 0.5705], ["O", 0.358, 0.6627, 0.7876], ["Mg", 0.6786, 0.4261, 0.6671], ["Hf", 0.8496, 0.1887, 0.7955], ["O", 0.6191, 0.0967, 0.232]]}, "structure_after_r2scan": {"lattice_angstrom": [[10.296, -0.035, -0.04], [-0.035, 10.72, 0.023], [-0.04, 0.023, 10.828]], "sites_fractional": [["O", 0.5421, 0.3978, 0.771], ["O", 0.9456, 0.5519, 0.6812], ["O", 0.1308, 0.0545, 0.3071], ["O", 0.3376, 0.9928, 0.0286], ["Hf", 0.9062, 0.4323, 0.0059], ["Mg", 0.1771, 0.8951, 0.0909], ["O", 0.8827, 0.3479, 0.3687], ["Hf", 0.05, 0.1562, 0.171], ["Hf", 0.0584, 0.3904, 0.6933], ["O", 0.4446, 0.9027, 0.7629], ["O", 0.5319, 0.8411, 0.9747], ["Hf", 0.8848, 0.9203, 0.0262], ["O", 0.3665, 0.2088, 0.5724], ["O", 0.9764, 0.3262, 0.8545], ["O", 0.7755, 0.6719, 0.2337], ["Hf", 0.3668, 0.3279, 0.7108], ["O", 0.0375, 0.8004, 0.4003], ["O", 0.4174, 0.1404, 0.8039], ["Hf", 0.4838, 0.4042, 0.4111], ["Mg", 0.2299, 0.1882, 0.4206], ["O", 0.1978, 0.2468, 0.7758], ["O", 0.4041, 0.2508, 0.3215], ["Hf", 0.5832, 0.4258, 0.9513], ["O", 0.2888, 0.8455, 0.229], ["Hf", 0.0589, 0.9207, 0.7065], ["Hf", 0.7698, 0.4761, 0.2761], ["Mg", 0.2122, 0.5885, 0.9081], ["O", 0.5165, 0.6803, 0.6074], ["Hf", 0.7269, 0.1821, 0.1095], ["O", 0.9144, 0.2736, 0.1039], ["O", 0.6673, 0.3389, 0.1987], ["O", 0.2291, 0.4786, 0.7442], ["O", 0.2421, 0.7378, 0.0175], ["Hf", 0.5358, 0.1076, 0.4122], ["Hf", 0.5067, 0.9485, 0.1401], ["Hf", 0.5497, 0.7397, 0.4171], ["Mg", 0.7478, 0.9552, 0.3068], ["O", 0.1444, 0.55, 0.5178], ["Hf", 0.3598, 0.0266, 0.6385], ["O", 0.0056, 0.8299, 0.1424], ["O", 0.7398, 0.3094, 0.9347], ["Mg", 0.3325, 0.8422, 0.8974], ["Hf", 0.3086, 0.6335, 0.6143], ["Hf", 0.8887, 0.6911, 0.8177], ["Hf", 0.2153, 0.8995, 0.3903], ["O", 0.3841, 0.492, 0.2734], ["O", 0.918, 0.0533, 0.687], ["O", 0.0709, 0.0394, 0.0225], ["O", 0.9878, 0.8536, 0.8712], ["O", 0.6145, 0.2808, 0.4735], ["O", 0.7987, 0.7529, 0.97], ["O", 0.1458, 0.7496, 0.6549], ["O", 0.8378, 0.3196, 0.6525], ["O", 0.7176, 0.8167, 0.4719], ["O", 0.6211, 0.5425, 0.395], ["Hf", 0.9986, 0.6758, 0.5436], ["Hf", 0.9751, 0.6878, 0.2507], ["O", 0.6762, 0.1188, 0.727], ["O", 0.3915, 0.4576, 0.5614], ["Hf", 0.3085, 0.6509, 0.1777], ["O", 0.1494, 0.6041, 0.2753], ["O", 0.2136, 0.9766, 0.8059], ["O", 0.3522, 0.032, 0.4311], ["O", 0.6854, 0.8677, 0.7685], ["O", 0.7977, 0.0666, 0.9392], ["O", 0.5415, 0.9112, 0.3312], ["O", 0.9512, 0.5008, 0.1817], ["O", 0.5035, 0.7086, 0.2117], ["O", 0.7541, 0.0682, 0.4544], ["O", 0.1519, 0.307, 0.2766], ["O", 0.4497, 0.3228, 0.0241], ["O", 0.5325, 0.6066, 0.9543], ["O", 0.7353, 0.5177, 0.0546], ["O", 0.7038, 0.8867, 0.1365], ["O", 0.8681, 0.0584, 0.1851], ["O", 0.8997, 0.8049, 0.6482], ["Hf", 0.7428, 0.9506, 0.6051], ["Hf", 0.0614, 0.4347, 0.3789], ["O", 0.0971, 0.3116, 0.5265], ["O", 0.0042, 0.5757, 0.9202], ["O", 0.5434, 0.9947, 0.5698], ["O", 0.1984, 0.2343, 0.0618], ["Hf", 0.653, 0.7014, 0.0828], ["O", 0.7148, 0.6034, 0.7777], ["Hf", 0.3201, 0.3498, 0.1576], ["Hf", 0.5518, 0.7206, 0.7885], ["Mg", 0.8024, 0.2411, 0.4909], ["Hf", 0.2456, 0.1249, 0.9189], ["O", 0.5715, 0.0901, 0.0216], ["O", 0.3432, 0.7544, 0.4609], ["O", 0.2643, 0.501, 0.0628], ["O", 0.9148, 0.5761, 0.4067], ["Hf", 0.5792, 0.0172, 0.8522], ["O", 0.176, 0.9838, 0.5683], ["O", 0.3529, 0.6808, 0.793], ["Mg", 0.7068, 0.4528, 0.6761], ["Hf", 0.8395, 0.1915, 0.7975], ["O", 0.6111, 0.0979, 0.2398]]}, "notes_on_the_results": {"known_limit": "Against 12 measured cases on GaN and SiC, ten of this method's conduction edges were within about 0.8 eV, as often high as low. MgO's was about 3 eV too low, and that of an oxide of Al and Ti 1.5 eV too high. So a change in the barrier for electrons between insulators was no better than predicting none. "}, "run_times": ["r²SCAN and HSE06 on the channel's crystal in our DFT code (4 atoms): 11 s on 16 vCPUs (Intel Xeon).", "melt, quench and vibrations of the glass with PET-MAD, 6 runs (98 atoms): 1,162 to 2,651 s each on 4 vCPUs (AMD EPYC, Intel Xeon).", "r²SCAN relaxation of the glass in our DFT code, 6 runs (98 atoms): 187 to 298 s each on 16 vCPUs (AMD EPYC).", "levels of the glass in our DFT code, once with HSE06 and twice with dielectric-dependent PBE0, 6 runs (98 atoms): 358 to 426 s each on 16 vCPUs (AMD EPYC).", "melt and quench of the insulator on the channel with PET-MAD, 10 runs (289 atoms): 646 to 2,012 s each on 16 vCPUs (AMD EPYC, Intel Xeon).", "r²SCAN relaxation of the stack in our DFT code, 10 runs (379 atoms): 439 to 943 s each on 16 vCPUs (AMD EPYC, Intel Xeon)."]}